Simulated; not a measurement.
{"formula": "LaIn2Ge", "space_group": "P4mm", "property": "electric field gradients and quadrupole couplings", "method": {"name": "r²SCAN", "program": "dft", "known_error": "In our tests on 74 crystals, 83 quadrupole couplings of various elements lay typically 10% from the measured ones, and within 25% four times in five, though small ones can be far off."}, "notes": ["The gradients are for atoms at rest. Vzz is the tensor's principal value of largest size. A coupling is the size of eQVzz/h, for the isotope's tabulated quadrupole moment Q (Stone, IAEA, INDC(NDS)-0833, 2021).", "Spin–orbit coupling is left out, which can move the gradients at and beside In. In our tests it moved some heavy elements' by next to nothing, and Bi's in Bi₂Se₃ by over half."], "caution": "Some of these results are doubtful; see the notes after them.", "values": {"sites": {"La": {"Vzz_1e21_V_per_m2": 5.89, "asymmetry": 0.0, "isotope": "139La", "quadrupole_coupling_size_MHz": 29.4, "highest_NQR_line_MHz": 6.29}, "In": {"Vzz_1e21_V_per_m2": 5.8, "asymmetry": 0.97, "Vzz_axis": "at right angles to c", "isotope": "115In", "quadrupole_coupling_size_MHz": 108, "highest_NQR_line_MHz": 16.6}, "Ge": {"Vzz_1e21_V_per_m2": 6.94, "asymmetry": 0.0, "isotope": "73Ge", "quadrupole_coupling_size_MHz": 32.9, "highest_NQR_line_MHz": 5.48}}}, "structure": {"cell": {"a": 4.333, "c": 5.593}, "sites": [["La", "1a", 0, 0, 0], ["In", "2c", 0.5, 0, 0.4766], ["Ge", "1b", 0.5, 0.5, 0.8412]], "relaxed_in": "r²SCAN", "starting_structure": "a guess, made by putting other elements into another crystal's structure, and relaxing or resizing it with learned potentials"}, "ground_state": {"method": "r²SCAN", "program": "dft", "energy_above_hull_meV_per_atom": 8, "magnetic_order": "none"}, "notes_on_the_results": {"notes": ["By Löwdin's projections, In's p orbital along the axis of Vzz holds 0.56 electrons, and the two across it 0.68 each on average. These counts move charge from anions to cations, so they compare only between sites with like neighbours, and to about 0.03 electron. In our tests an imbalance of under 0.2 electron followed the gradient poorly.", "At La and Ge, a coarser mesh of k-points may change the gradient by up to a quarter, or by 0.04 × 10²¹ V/m² where it is small.", "Where the asymmetry is near 1, Vzz's sign and axis say little.", "The remaining notes are on the crystal's structure and ground state.", "Learned potentials relaxed some other structures of this formula and put them higher, and DFT didn't calculate them, so one may still be lower."]}, "run_times": {"this_property": ["r²SCAN single point with electric field gradients (4 atoms, 9,072 k-points): 22 s on 16 vCPUs (AMD EPYC).", "r²SCAN single point with electric field gradients (4 atoms, 3,872 k-points): 45 s on 4 vCPUs (AMD EPYC).", "r²SCAN single point (4 atoms, 1,936 k-points): 33 s on 4 vCPUs (AMD EPYC).", "Together these used 11 vCPU-minutes."]}}